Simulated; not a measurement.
{"formula": "Nb4C2SbAs", "space_group": "P-6m2", "property": "optical response and colour of a metal", "method": {"name": "r²SCAN", "program": "dft", "known_error": "In our tests on 21 metals, its reflectance near 633 nm missed the measured one by 4 percentage points in the median, but by 19 to 28 in copper, TiN and AuAl₂, and in an earlier test by 38 in VN."}, "notes": ["The spectrum is that of independent particles, without local fields or spin–orbit coupling. The free electrons' damping isn't calculated, but taken as 0.1 eV. The transitions between bands are smeared by 0.1 eV, and their lifetimes, which would smooth peaks and dips, are left out.", "A reflectance is a flat surface's at normal incidence, and the colour is that of its mirror reflection in daylight. They and ε are means over polarisations. The film is free-standing and has that mean ε, and the sunlight is AM1.5G. The sphere is far smaller than the wavelength, and a value for a range is a mean over photon energy.", "The lowest plasmon is taken as the first energy at which ε₁ rises through zero with an ε₂ under 2, or under 5 if that zero is sharp. The strongest peak of energy loss can lie far higher. Over 8 eV ε₁ often grazes zero, so the plasmon can be many eV wide, and another zero could have counted. Its energy hasn't been tested against measurement."], "structure": {"cell": {"a": 3.352, "c": 12.457}, "sites": [["Nb", "2g", 0, 0, 0.3527], ["Nb", "2h", "1/3", "2/3", 0.1742], ["C", "2i", "2/3", "1/3", 0.2606], ["Sb", "1a", 0, 0, 0], ["As", "1d", "1/3", "2/3", 0.5]], "relaxed_in": "r²SCAN", "starting_structure": "a calculated one from the Open Quantum Materials Database"}, "values": {"unscreened_plasma_energy_of_free_electrons_eV": 4.51, "least_unscreened_plasma_energy_over_polarisations_eV": 4.44, "polarisation_of_plasmon_and_onset": "none, as they are those of the mean ε", "lowest_plasmon_eV": 20.82, "interband_onset_eV": null, "reflectance_percent": {"450 nm": 48, "550 nm": 55, "633 nm": 56, "650 nm": 58}, "permittivity_at_633_nm": {"ε1": -2.3, "ε2": 21}, "interband_ε2": {"0.5 eV": 63, "0.75 eV": 33, "1 eV": 28, "1.25 eV": 39, "1.5 eV": 35, "2 eV": 20, "3 eV": 13, "5 eV": 12}, "plasmonic_quality_−ε1/ε2_at_633_nm": 0.11, "colour_CIELAB": {"L*": 79, "a*": -1, "b*": 5, "C*": 6}, "sunlight_absorbed_by_an_opaque_piece_percent": 42, "daylight_through_a_10_nm_film_percent": 22, "width_of_hyperbolic_range_eV": 0.0, "absorption_of_a_small_sphere_in_water_um2_per_um3": {"400 to 700 nm": 14, "700 to 1350 nm": 4.1}, "mean_interband_ε2_from_800_to_2500_nm": 37}, "ground_state": {"method": "r²SCAN", "program": "dft", "energy_above_hull_meV_per_atom": 35, "magnetic_order": "none"}, "notes_on_the_results": {"notes": ["The free electrons' plasma energy is 4.51 eV (4.4 across c and 4.7 along c). The mean ε₁ first rises through zero at 0.92 eV, but with an ε₂ of 31 that is too damped to count as a plasmon. The lowest zero that is sharp, or has little loss, is the plasmon at 20.82 eV.", "Up to 8 eV, the mean ε₂ of the transitions between bands has a local peak of 40 at 1.3 eV. It is already over 1 at 0.3 eV, the lowest energy that is looked at, so no onset is given. A clear window, in which it stays under 1 just above the plasmon, is looked for only where the plasmon lies under 5 eV.", "At 633 nm, by axis, ε is 1.1 + 19i across c and −9.2 + 25i along c. Depending on the polarisation, it reflects 52% across c and 65% along c, a contrast of 13 points.", "The absorption of a small sphere of it in water has no strong, clear peak between 0.5 and 5 eV, but rises to 41 μm² per μm³ by 5 eV. The sphere's plasmon needs ε₁ near −3.5 and a small ε₂.", "From 1.91 eV to 3.57 eV, ε₁ is negative for one polarisation and positive for another, and that is the widest of several such stretches. But to count as hyperbolic it has to be larger in size than ε₂ in both, and no such range is 0.05 eV wide. Within that stretch it comes nearest at 2.96 eV, where ε is 6.0 + 14i across c and −5.7 + 12i along c."]}, "run_times": {"this_property": ["r²SCAN single point with independent-particle optics (8 atoms, 676 k-points, 105 bands, k·p interpolation between the k-points): 74 s on 4 vCPUs (AMD EPYC)."]}}